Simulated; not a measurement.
{"material": "HfC on SiGe(110)", "family": "metallic compounds on silicon and germanium", "design": {"semiconductor": "SiGe", "face": "(110)", "contact": "HfC"}, "name": "HfC on SiGe(110)", "semiconductor": "SiGe", "semiconductor_face": "(110)", "contact": "HfC", "contact_structure": "rock salt", "contact_space_group": "Fm-3m", "spin": "none, so any magnetic order is left out", "terminating_element": null, "segregated_element": null, "method": "Periodic cells of alternating semiconductor and contact, each with two interfaces and its own orientation of the contact, which takes the strain. The learned potential PET-MAD chose each cell's endings and arrangement. Our DFT code then relaxed all but the semiconductor's middle in r²SCAN (PAW, 480 eV). A barrier joins r²SCAN's Fermi level to the bulk's HSE06 band edges through the electrostatic potential in that middle, with spin–orbit coupling in the valence edge. It and the interface energy are means of the cell's two interfaces. The interface energy is against the bulk semiconductor and the strained contact, whose strain energy is the learned potential's, at the chemical potentials given, which are in the middle of any range that is left free, and against the pure element for any added atoms. That with no reservoir has each cell at the potentials that favour it least, of those that the two crystals allow. A relaxation has settled once its forces are under 0.12 eV/Å and the next step promises under 0.03 eV, or once they are under 0.35 eV/Å and two steps have gained under 0.03 eV.", "check_against_measurements": {"summary": "This method failed its comparison with measurements on such contacts. Against published barriers of 12 compound contacts on Si and Ge, half of them sputtered nitrides and most with one reading, it was 0.30 eV off (root mean square). The difference between two contacts was 0.36 eV off, which is worse than the 0.26 eV of predicting none, and had the right sign in only 7 of 18 pairs that differ by 0.2 eV or more. Three of the nitrides, including the worst miss, had an amorphous layer at the interface, which the calculation lacks, but it fails without them too. SiGe and interface energies are unchecked. So these values are this method's, and aren't known to be a real contact's.", "properties": {}}, "notes": ["with one cell, the barrier is that of the arrangement found, and another search could give a different one", "every interface is clean and at 0 K; the search lets the outer 3 to 4 Å of each crystal mix, which for a reactive metal can take up most or all of the contact, as that may be only 11 Å thick", "the search is short and can miss the lowest arrangement, and the barriers have no image lowering or band bending", "the k-mesh is shifted to leave out the zone's centre, so states at a band's very edge aren't sampled; a negative barrier means that the Fermi level lies in the band, and its size is rough", "VASP supplied the band edges' small steps from the k-mesh to the true extrema, and the spin–orbit shift", "SiGe is an ordered crystal, which stands for the alloy with equal parts"], "electron_barrier_eV": 0.53, "hole_barrier_eV": 0.5, "hse06_band_gap_eV": 1.03, "interface_energy_J_per_m2": 0.95, "interface_energy_with_no_reservoir_J_per_m2": 1.97, "values_are": "means over the cells", "cells_without_a_result": 0, "barrier_standard_error_eV": 0.14, "barrier_standard_error_is": "from the 0.14 eV by which such a contact's cells usually scatter", "chemical_potentials_against_the_elements_eV": {"Si": 0.01, "Ge": 0.01, "Hf": -1.14, "C": -1.14}, "cells": [{"contact_face": "(111)", "contact_strains_percent": [-0.4, -2.4], "area_angstrom2": 108.7, "formula": "C60Ge66Hf72Si67", "electron_barrier_eV": 0.53, "hole_barrier_eV": 0.5, "interface_energy_J_per_m2": 0.95, "k_mesh": [4, 2, 1], "largest_force_eV_per_angstrom": 0.062, "relaxation_settled": true, "thickest_mixed_layer_angstrom": 0.0, "contact_atoms": 132, "contact_atoms_over_3.6_angstrom_from_the_semiconductors": 98, "structure_from_the_learned_potential": {"lattice_angstrom": [[-7.841, 5.545, 0.0], [-3.921, -11.089, 0.0], [-2.781, -1.626, 41.601]], "species": ["Hf", "Hf", "Hf", "Hf", "Hf", "Hf", "Hf", "Hf", "Hf", "Hf", "Hf", "Hf", "C", "C", "C", "C", "C", "C", "C", "C", "C", "C", "C", "C", "Hf", "Hf", "Hf", "Hf", "Hf", "Hf", "Hf", "Hf", "Hf", "Hf", "Hf", "Hf", "Si", "Si", "Ge", "Si", "Si", "Si", "Si", "Ge", "Si", "Ge", "Ge", "Ge", "Si", "Ge", "Si", "Ge", "Ge", "Ge", "Si", "Si", "Ge", "Si", "Si", "Ge", "Si", "Si", "Ge", "Si", "Ge", "Ge", "Si", "Ge", "Si", "Si", "Si", "Si", "Si", "Ge", "Ge", "Ge", "Ge", "Ge", "Si", "Si", "Si", "Si", "Si", "Ge", "Ge", "Ge", "Ge", "Ge", "Si", "Si", "Si", "Si", "Si", "Ge", "Ge", "Ge", "Ge", "Ge", "Si", "Si", "Si", "Si", "Si", "Ge", "Ge", "Ge", "Ge", "Ge", "Si", "Si", "Si", "Si", "Si", "Ge", "Ge", "Ge", "Ge", "Ge", "Si", "Si", "Si", "Si", "Si", "Ge", "Ge", "Ge", "Ge", "Ge", "Si", "Si", "Si", "Si", "Si", "Ge", "Ge", "Ge", "Ge", "Ge", "Ge", "Si", "Ge", "Si", "Ge", "Si", "Ge", "Si", "Ge", "Si", "Ge", "Si", "Ge", "Si", "Si", "Ge", "Ge", "Si", "Si", "Ge", "Ge", "Ge", "Ge", "Si", "Ge", "Ge", "Si", "Si", "Si", "Ge", "Si", "Hf", "Hf", "Hf", "Hf", "Hf", "Hf", "Hf", "Hf", "Hf", "Hf", "Hf", "Hf", "C", "C", "C", "C", "C", "C", "C", "C", "C", "C", "C", "C", "Hf", "Hf", "Hf", "Hf", "Hf", "Hf", "Hf", "Hf", "Hf", "Hf", "Hf", "Hf", "C", "C", "C", "C", "C", "C", "C", "C", "C", "C", "C", "C", "Hf", "Hf", "Hf", "Hf", "Hf", "Hf", "Hf", "Hf", "Hf", "Hf", "Hf", "Hf", "C", "C", "C", "C", "C", "C", "C", "C", "C", "C", "C", "C", "Hf", "Hf", "Hf", "Hf", "Hf", "Hf", "Hf", "Hf", "Hf", "Hf", "Hf", "Hf", "C", "C", "C", "C", "C", "C", "C", "C", "C", "C", "C", "C"], "cartesian_positions_angstrom": [[-5.734, -7.396, -16.825], [-8.014, -2.318, -16.817], [-5.406, -4.159, -16.817], [-2.787, -6.0, -16.814], [-5.07, -0.923, -16.796], [-2.461, -2.765, -16.791], [-4.767, 2.304, -16.787], [-7.694, 0.932, -16.788], [-8.365, -5.55, -16.792], [-10.957, -3.697, -16.789], [-2.139, 0.461, -16.784], [-7.371, 4.157, -16.754], [-8.759, -0.613, -15.398], [-6.808, -8.954, -15.383], [-6.514, -5.711, -15.389], [-6.155, -2.503, -15.378], [-3.877, -7.529, -15.374], [-3.556, -4.312, -15.369], [-3.238, -1.068, -15.344], [-5.846, 0.775, -15.335], [-9.123, -3.86, -15.337], [-4.201, -10.783, -15.311], [-8.478, 2.622, -15.305], [-9.479, -7.095, -15.296], [-6.918, -0.807, -14.229], [-4.667, -5.842, -14.233], [-7.571, -7.272, -14.221], [-9.831, -2.114, -14.198], [-4.96, -9.038, -14.187], [-7.259, -4.009, -14.191], [-4.279, -2.624, -14.169], [-1.73, -4.478, -14.166], [-4.002, 0.645, -14.135], [-1.405, -1.204, -14.131], [-6.629, 2.43, -14.096], [-10.208, -5.374, -14.093], [-5.744, -7.223, -12.194], [-8.098, 0.172, -12.115], [-7.957, -2.29, -12.107], [-2.549, 1.637, -11.988], [-4.878, 2.394, -11.964], [-2.109, -2.784, -11.969], [-5.751, -3.289, -11.958], [-7.632, 4.072, -11.93], [-10.202, -3.368, -11.888], [-3.367, -6.55, -11.884], [-8.066, -6.194, -11.883], [-4.184, -1.174, -11.866], [-7.832, 0.368, -9.839], [-5.715, 1.492, -9.818], [-7.798, 5.285, -9.835], [-1.98, 1.041, -9.766], [-5.772, -4.22, -9.765], [-1.974, -3.861, -9.739], [-3.73, -5.486, -9.764], [-4.019, -0.187, -9.684], [-9.919, -4.228, -9.688], [-7.846, -5.427, -9.698], [-5.859, -8.389, -7.963], [-7.847, -1.315, -8.004], [-5.923, -2.776, -7.859], [-9.807, -2.727, -7.852], [-3.921, -6.942, -7.869], [-5.826, 2.778, -7.819], [-7.793, -6.956, -7.854], [-7.807, 4.11, -7.77], [-1.98, -2.699, -7.71], [-3.984, -1.439, -7.699], [-3.922, 0.039, -5.842], [-7.825, -5.563, -5.888], [0.027, 0.026, -5.878], [-3.952, -5.555, -5.895], [-7.84, -0.03, -5.93], [-5.906, -4.153, -5.885], [-5.886, 1.382, -5.873], [-1.966, -4.199, -5.86], [-1.94, 1.408, -5.914], [-9.766, -4.141, -5.894], [-5.881, -8.317, -3.921], [-5.881, -2.772, -3.921], [-9.802, -2.772, -3.921], [-1.96, -2.772, -3.921], [-5.881, 2.772, -3.921], [-3.921, -1.386, -3.921], [-7.841, -6.931, -3.921], [-7.841, 4.158, -3.921], [-3.921, -6.931, -3.921], [-7.841, -1.386, -3.921], [-3.921, -5.545, -1.96], [-3.921, 0.0, -1.96], [-7.841, 0.0, -1.96], [-11.762, -5.545, -1.96], [-7.841, -5.545, -1.96], [-1.96, 1.386, -1.96], [-5.881, -4.158, -1.96], [-9.802, -4.158, -1.96], [-1.96, -4.158, -1.96], [-5.881, 1.386, -1.96], [-1.96, -2.772, 0.0], [-5.881, -8.317, 0.0], [-5.881, 2.772, 0.0], [-9.802, -2.772, 0.0], [-5.881, -2.772, 0.0], [-3.921, -6.931, 0.0], [-3.921, -1.386, 0.0], [-7.841, -1.386, 0.0], [-7.841, 4.158, 0.0], [-7.841, -6.931, 0.0], [-11.762, -5.545, 1.96], [-3.921, -5.545, 1.96], [-7.841, -5.545, 1.96], [-7.841, 0.0, 1.96], [-3.921, 0.0, 1.96], [-1.96, -4.158, 1.96], [-1.96, 1.386, 1.96], [-5.881, 1.386, 1.96], [-9.802, -4.158, 1.96], [-5.881, -4.158, 1.96], [-9.802, -2.772, 3.921], [-1.96, -2.772, 3.921], [-5.881, -2.772, 3.921], [-5.881, 2.772, 3.921], [-5.881, -8.317, 3.921], [-7.841, 4.158, 3.921], [-3.921, -6.931, 3.921], [-7.841, -6.931, 3.921], [-7.841, -1.386, 3.921], [-3.921, -1.386, 3.921], [-7.86, -0.033, 5.926], [-0.008, 0.018, 5.881], [-3.938, 0.009, 5.881], [-7.805, -5.536, 5.871], [-3.926, -5.558, 5.884], [-9.776, -4.175, 5.878], [-1.969, -4.17, 5.887], [-5.866, -4.13, 5.89], [-5.907, 1.374, 5.866], [-1.971, 1.389, 5.895], [-3.89, -7.039, 7.784], [-5.884, 2.861, 7.738], [-7.812, -6.955, 7.8], [-1.995, -2.737, 7.813], [-7.887, 4.174, 7.832], [-5.875, -2.746, 7.869], [-3.922, -1.334, 7.869], [-9.79, -2.851, 7.876], [-7.863, -1.389, 7.955], [-5.877, -8.387, 7.915], [-5.861, -4.397, 9.598], [-3.808, -5.601, 9.659], [-5.831, 1.527, 9.656], [-7.823, 0.24, 9.774], [-7.909, -5.626, 9.777], [-2.019, -4.019, 9.812], [-9.918, -4.292, 9.804], [-3.984, 0.046, 9.849], [-0.086, -0.15, 9.907], [-1.955, 1.408, 9.993], [-5.591, -3.56, 11.793], [-3.648, -6.544, 11.816], [-4.358, -1.224, 11.865], [-5.764, 2.428, 11.872], [-7.875, -6.731, 11.888], [-7.801, 4.029, 11.917], [-10.111, -3.168, 11.914], [-5.649, -8.086, 11.962], [-2.237, -2.854, 11.969], [-7.392, -0.113, 12.06], [-7.855, -2.559, 12.194], [-8.305, 2.313, 14.075], [-3.421, -4.574, 14.09], [-6.333, -5.966, 14.106], [-5.68, 0.515, 14.111], [-3.779, -7.849, 14.16], [-0.14, 0.069, 14.178], [-2.775, 1.89, 14.182], [-5.404, 3.731, 14.176], [-8.956, -4.1, 14.197], [-3.059, -1.354, 14.206], [-6.06, -2.688, 14.22], [-8.673, -0.926, 14.23], [-9.426, 0.825, 15.309], [-4.156, -2.885, 15.314], [-7.44, -7.491, 15.312], [-4.503, -6.116, 15.312], [-1.194, -1.507, 15.322], [-10.077, -5.656, 15.331], [-7.092, -4.28, 15.334], [-6.463, 2.19, 15.335], [-3.852, 0.338, 15.346], [-4.861, -9.35, 15.366], [-6.809, -1.002, 15.37], [-9.751, -2.452, 15.384], [-5.256, -4.426, 16.768], [-7.553, 0.666, 16.771], [-2.315, -3.047, 16.772], [-7.231, 3.883, 16.775], [-2.667, -6.272, 16.778], [-5.6, -7.651, 16.78], [-8.2, -5.812, 16.78], [-4.619, 2.041, 16.781], [-4.937, -1.181, 16.789], [-1.997, 0.195, 16.792], [-10.826, -3.964, 16.8], [-7.882, -2.579, 16.816], [-8.314, 2.358, 18.08], [-3.082, -1.343, 18.08], [-3.409, -4.571, 18.075], [-3.743, -7.805, 18.084], [-0.146, 0.04, 18.086], [-5.699, 0.511, 18.079], [-6.02, -2.727, 18.083], [-6.352, -5.955, 18.077], [-2.758, 1.894, 18.079], [-8.643, -0.877, 18.084], [-8.966, -4.117, 18.086], [-5.368, 3.743, 18.077], [-4.169, -2.874, 19.449], [-6.786, -1.025, 19.454], [-7.109, -4.262, 19.454], [-7.438, -7.496, 19.448], [-3.844, 0.358, 19.453], [-9.397, 0.82, 19.451], [-9.727, -2.411, 19.458], [-10.052, -5.651, 19.451], [-6.458, 2.207, 19.453], [-4.497, -6.107, 19.452], [-4.826, -9.344, 19.454], [-1.232, -1.493, 19.454], [-2.318, -3.028, 20.796], [-4.932, -1.18, 20.794], [-5.256, -4.412, 20.794], [-5.583, -7.647, 20.79], [-1.992, 0.204, 20.792], [-7.546, 0.67, 20.795], [-7.871, -2.564, 20.795], [-8.198, -5.8, 20.791], [-4.605, 2.054, 20.79], [-2.644, -6.26, 20.795], [-10.813, -3.953, 20.794], [-7.22, 3.9, 20.793], [-6.014, -2.711, 22.136], [-8.631, -0.863, 22.14], [-8.956, -4.098, 22.131], [-5.366, 3.754, 22.129], [-5.692, 0.52, 22.134], [-3.401, -4.557, 22.14], [-3.727, -7.794, 22.132], [-0.138, 0.056, 22.133], [-8.308, 2.368, 22.142], [-6.34, -5.945, 22.129], [-2.747, 1.905, 22.128], [-3.077, -1.33, 22.142], [-4.16, -2.867, 23.514], [-6.777, -1.017, 23.511], [-7.101, -4.25, 23.503], [-7.428, -7.489, 23.49], [-3.834, 0.363, 23.502], [-9.394, 0.835, 23.517], [-9.717, -2.403, 23.504], [-10.05, -5.648, 23.498], [-6.46, 2.214, 23.504], [-4.487, -6.095, 23.504], [-4.817, -9.34, 23.5], [-1.232, -1.485, 23.518]]}, "structure_relaxed_in_r2scan": {"lattice_angstrom": [[-7.841, 5.545, 0.0], [-3.921, -11.089, 0.0], [-2.841, -1.669, 41.483]], "species": ["Hf", "Hf", "Hf", "Hf", "Hf", "Hf", "Hf", "Hf", "Hf", "Hf", "Hf", "Hf", "C", "C", "C", "C", "C", "C", "C", "C", "C", "C", "C", "C", "Hf", "Hf", "Hf", "Hf", "Hf", "Hf", "Hf", "Hf", "Hf", "Hf", "Hf", "Hf", "Si", "Si", "Ge", "Si", "Si", "Si", "Si", "Ge", "Si", "Ge", "Ge", "Ge", "Si", "Ge", "Si", "Ge", "Ge", "Ge", "Si", "Si", "Ge", "Si", "Si", "Ge", "Si", "Si", "Ge", "Si", "Ge", "Ge", "Si", "Ge", "Si", "Si", "Si", "Si", "Si", "Ge", "Ge", "Ge", "Ge", "Ge", "Si", "Si", "Si", "Si", "Si", "Ge", "Ge", "Ge", "Ge", "Ge", "Si", "Si", "Si", "Si", "Si", "Ge", "Ge", "Ge", "Ge", "Ge", "Si", "Si", "Si", "Si", "Si", "Ge", "Ge", "Ge", "Ge", "Ge", "Si", "Si", "Si", "Si", "Si", "Ge", "Ge", "Ge", "Ge", "Ge", "Si", "Si", "Si", "Si", "Si", "Ge", "Ge", "Ge", "Ge", "Ge", "Si", "Si", "Si", "Si", "Si", "Ge", "Ge", "Ge", "Ge", "Ge", "Ge", "Si", "Ge", "Si", "Ge", "Si", "Ge", "Si", "Ge", "Si", "Ge", "Si", "Ge", "Si", "Si", "Ge", "Ge", "Si", "Si", "Ge", "Ge", "Ge", "Ge", "Si", "Ge", "Ge", "Si", "Si", "Si", "Ge", "Si", "Hf", "Hf", "Hf", "Hf", "Hf", "Hf", "Hf", "Hf", "Hf", "Hf", "Hf", "Hf", "C", "C", "C", "C", "C", "C", "C", "C", "C", "C", "C", "C", "Hf", "Hf", "Hf", "Hf", "Hf", "Hf", "Hf", "Hf", "Hf", "Hf", "Hf", "Hf", "C", "C", "C", "C", "C", "C", "C", "C", "C", "C", "C", "C", "Hf", "Hf", "Hf", "Hf", "Hf", "Hf", "Hf", "Hf", "Hf", "Hf", "Hf", "Hf", "C", "C", "C", "C", "C", "C", "C", "C", "C", "C", "C", "C", "Hf", "Hf", "Hf", "Hf", "Hf", "Hf", "Hf", "Hf", "Hf", "Hf", "Hf", "Hf", "C", "C", "C", "C", "C", "C", "C", "C", "C", "C", "C", "C"], "cartesian_positions_angstrom": [[-5.726, -7.413, -16.784], [-8.007, -2.329, -16.787], [-5.401, -4.174, -16.779], [-2.787, -6.012, -16.778], [-5.063, -0.941, -16.76], [-2.456, -2.783, -16.762], [-4.756, 2.294, -16.761], [-7.689, 0.909, -16.762], [-8.353, -5.566, -16.771], [-10.948, -3.708, -16.765], [-2.135, 0.448, -16.743], [-7.362, 4.15, -16.74], [-8.75, -0.635, -15.36], [-6.793, -8.96, -15.331], [-6.517, -5.718, -15.356], [-6.151, -2.51, -15.348], [-3.876, -7.549, -15.33], [-3.556, -4.33, -15.344], [-3.224, -1.081, -15.301], [-5.838, 0.758, -15.29], [-9.109, -3.863, -15.338], [-4.208, -10.796, -15.285], [-8.473, 2.609, -15.262], [-9.462, -7.112, -15.28], [-6.914, -0.83, -14.173], [-4.675, -5.857, -14.177], [-7.556, -7.278, -14.16], [-9.814, -2.13, -14.158], [-4.936, -9.062, -14.126], [-7.261, -4.014, -14.162], [-4.262, -2.642, -14.121], [-1.743, -4.505, -14.114], [-3.996, 0.635, -14.087], [-1.378, -1.242, -14.084], [-6.612, 2.429, -14.084], [-10.2, -5.366, -14.077], [-5.772, -7.103, -12.091], [-8.148, 0.123, -12.052], [-7.954, -2.359, -11.999], [-2.552, 1.746, -11.919], [-4.951, 2.333, -11.92], [-2.163, -2.851, -11.977], [-5.722, -3.367, -11.964], [-7.495, 4.214, -11.925], [-10.238, -3.434, -11.899], [-3.281, -6.515, -11.917], [-8.568, -6.209, -11.924], [-4.216, -1.188, -11.854], [-7.846, 0.395, -9.796], [-5.7, 1.471, -9.751], [-7.806, 5.312, -9.787], [-2.0, 1.041, -9.732], [-5.782, -4.289, -9.79], [-2.005, -3.839, -9.726], [-3.719, -5.53, -9.761], [-4.024, -0.212, -9.653], [-9.92, -4.202, -9.656], [-7.888, -5.485, -9.773], [-5.871, -8.382, -7.942], [-7.832, -1.312, -7.993], [-5.92, -2.813, -7.871], [-9.795, -2.714, -7.824], [-3.916, -6.952, -7.85], [-5.823, 2.789, -7.78], [-7.804, -6.938, -7.863], [-7.816, 4.108, -7.753], [-1.991, -2.697, -7.687], [-3.996, -1.454, -7.673], [-3.931, 0.035, -5.834], [-7.824, -5.562, -5.886], [0.026, 0.03, -5.871], [-3.955, -5.551, -5.89], [-7.831, -0.029, -5.92], [-5.913, -4.154, -5.878], [-5.888, 1.382, -5.857], [-1.964, -4.207, -5.856], [-1.95, 1.404, -5.905], [-9.762, -4.144, -5.886], [-5.881, -8.317, -3.921], [-5.881, -2.772, -3.921], [-9.802, -2.772, -3.921], [-1.96, -2.772, -3.921], [-5.881, 2.772, -3.921], [-3.921, -1.386, -3.921], [-7.841, -6.931, -3.921], [-7.841, 4.158, -3.921], [-3.921, -6.931, -3.921], [-7.841, -1.386, -3.921], [-3.921, -5.545, -1.96], [-3.921, 0.0, -1.96], [-7.841, 0.0, -1.96], [-11.762, -5.545, -1.96], [-7.841, -5.545, -1.96], [-1.96, 1.386, -1.96], [-5.881, -4.158, -1.96], [-9.802, -4.158, -1.96], [-1.96, -4.158, -1.96], [-5.881, 1.386, -1.96], [-1.96, -2.772, 0.0], [-5.881, -8.317, 0.0], [-5.881, 2.772, 0.0], [-9.802, -2.772, 0.0], [-5.881, -2.772, 0.0], [-3.921, -6.931, 0.0], [-3.921, -1.386, 0.0], [-7.841, -1.386, 0.0], [-7.841, 4.158, 0.0], [-7.841, -6.931, 0.0], [-11.762, -5.545, 1.96], [-3.921, -5.545, 1.96], [-7.841, -5.545, 1.96], [-7.841, 0.0, 1.96], [-3.921, 0.0, 1.96], [-1.96, -4.158, 1.96], [-1.96, 1.386, 1.96], [-5.881, 1.386, 1.96], [-9.802, -4.158, 1.96], [-5.881, -4.158, 1.96], [-9.802, -2.772, 3.921], [-1.96, -2.772, 3.921], [-5.881, -2.772, 3.921], [-5.881, 2.772, 3.921], [-5.881, -8.317, 3.921], [-7.841, 4.158, 3.921], [-3.921, -6.931, 3.921], [-7.841, -6.931, 3.921], [-7.841, -1.386, 3.921], [-3.921, -1.386, 3.921], [-7.846, -0.03, 5.912], [-0.009, 0.024, 5.875], [-3.934, 0.005, 5.876], [-7.796, -5.532, 5.861], [-3.926, -5.557, 5.871], [-9.771, -4.183, 5.865], [-1.965, -4.181, 5.874], [-5.862, -4.128, 5.895], [-5.897, 1.386, 5.87], [-1.979, 1.388, 5.883], [-3.904, -7.051, 7.751], [-5.868, 2.909, 7.722], [-7.796, -6.894, 7.82], [-1.977, -2.751, 7.791], [-7.892, 4.182, 7.82], [-5.862, -2.757, 7.885], [-3.907, -1.355, 7.849], [-9.794, -2.842, 7.84], [-7.851, -1.404, 7.919], [-5.893, -8.382, 7.892], [-5.796, -4.324, 9.71], [-3.801, -5.623, 9.607], [-5.802, 1.528, 9.598], [-7.783, 0.221, 9.701], [-7.875, -5.552, 9.813], [-1.986, -4.064, 9.767], [-9.921, -4.261, 9.784], [-3.964, 0.058, 9.796], [-0.058, -0.169, 9.907], [-1.931, 1.415, 9.982], [-4.992, -3.606, 11.891], [-3.65, -6.526, 11.802], [-4.548, -0.974, 11.893], [-5.74, 2.351, 11.839], [-7.912, -6.77, 11.861], [-7.718, 3.962, 11.906], [-10.169, -3.155, 11.888], [-5.631, -8.114, 11.934], [-2.373, -3.134, 11.97], [-7.271, -0.388, 11.914], [-7.844, -2.761, 12.079], [-8.373, 2.28, 14.027], [-3.466, -4.635, 14.05], [-6.373, -6.042, 14.066], [-5.735, 0.47, 14.082], [-3.849, -7.903, 14.116], [-0.201, 0.018, 14.128], [-2.82, 1.814, 14.124], [-5.457, 3.684, 14.119], [-8.992, -4.151, 14.114], [-3.113, -1.398, 14.134], [-6.12, -2.754, 14.139], [-8.72, -0.968, 14.124], [-9.462, 0.772, 15.263], [-4.206, -2.923, 15.267], [-7.479, -7.549, 15.257], [-4.558, -6.175, 15.301], [-1.249, -1.555, 15.268], [-10.134, -5.705, 15.26], [-7.145, -4.342, 15.28], [-6.518, 2.155, 15.294], [-3.913, 0.288, 15.306], [-4.911, -9.401, 15.318], [-6.869, -1.057, 15.308], [-9.787, -2.487, 15.312], [-5.314, -4.484, 16.727], [-7.608, 0.612, 16.724], [-2.374, -3.102, 16.734], [-7.284, 3.832, 16.736], [-2.718, -6.329, 16.722], [-5.652, -7.704, 16.738], [-8.249, -5.858, 16.74], [-4.675, 1.989, 16.739], [-4.994, -1.237, 16.74], [-2.054, 0.14, 16.751], [-10.872, -4.008, 16.751], [-7.934, -2.622, 16.752], [-8.367, 2.309, 18.016], [-3.136, -1.394, 18.02], [-3.459, -4.619, 18.019], [-3.791, -7.856, 18.025], [-0.194, -0.006, 18.027], [-5.754, 0.46, 18.021], [-6.076, -2.777, 18.025], [-6.403, -6.007, 18.025], [-2.81, 1.844, 18.025], [-8.692, -0.929, 18.032], [-9.016, -4.165, 18.023], [-5.42, 3.696, 18.017], [-4.225, -2.932, 19.391], [-6.838, -1.078, 19.39], [-7.161, -4.315, 19.396], [-7.493, -7.549, 19.39], [-3.899, 0.306, 19.396], [-9.452, 0.762, 19.39], [-9.778, -2.462, 19.395], [-10.106, -5.702, 19.391], [-6.513, 2.15, 19.396], [-4.55, -6.163, 19.394], [-4.879, -9.4, 19.395], [-1.288, -1.546, 19.396], [-2.369, -3.08, 20.73], [-4.984, -1.235, 20.73], [-5.309, -4.464, 20.728], [-5.635, -7.699, 20.724], [-2.045, 0.151, 20.725], [-7.598, 0.621, 20.728], [-7.922, -2.616, 20.731], [-8.25, -5.851, 20.727], [-4.659, 1.999, 20.722], [-2.696, -6.313, 20.73], [-10.864, -4.003, 20.727], [-7.272, 3.85, 20.723], [-6.068, -2.764, 22.061], [-8.683, -0.921, 22.066], [-9.008, -4.154, 22.054], [-5.417, 3.701, 22.055], [-5.744, 0.464, 22.061], [-3.453, -4.612, 22.065], [-3.78, -7.847, 22.055], [-0.19, 0.001, 22.059], [-8.36, 2.312, 22.061], [-6.394, -6.0, 22.054], [-2.801, 1.852, 22.059], [-3.132, -1.382, 22.065], [-4.214, -2.922, 23.444], [-6.83, -1.071, 23.439], [-7.151, -4.305, 23.432], [-7.484, -7.545, 23.416], [-3.889, 0.311, 23.426], [-9.446, 0.775, 23.443], [-9.767, -2.452, 23.426], [-10.104, -5.7, 23.416], [-6.51, 2.157, 23.432], [-4.541, -6.148, 23.436], [-4.871, -9.396, 23.426], [-1.286, -1.54, 23.436]]}}], "notes_on_the_results": {"notes": ["the search could add or remove atoms at the chemical potentials given, as if from a reservoir, and the interface energy includes what that gained; had the two crystals been their only source, with pure elements left over, the same cells would give 1.97 J/m², or less if those elements reacted in turn"]}, "run_times": ["structure search with the learned potential PET-MAD, 8 runs (94 to 265 atoms): 467 to 1,121 s each on 16 vCPUs (AMD EPYC, Intel Xeon).", "r²SCAN relaxation in our DFT code (265 atoms): 1,162 s on 60 vCPUs (AMD EPYC).", "r²SCAN single point in our DFT code (265 atoms): 878 s on 60 vCPUs (AMD EPYC)."]}